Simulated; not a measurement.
{"formula": "Tm2Fe17C3", "space_group": "R-3m", "property": "Bader charges", "method": {"name": "r²SCAN, with Bader's analysis of the density", "program": "our DFT code", "known_error": "In our tests on ten compounds of lanthanides with 4f in the core, our DFT code's charge on the lanthanide was 0.03 to 0.08 e higher than VASP's, and no other element's differed by more."}, "notes": ["Sites are numbered by element in the order of the structure's list, and are given only where an element's atoms differ by 0.05 e or more.", "A Bader charge is not an oxidation state: in a salt it's usually smaller, and in an alloy it also counts how the atoms share the space.", "Our own script averages the atoms' charges, and gives any maximum of the density on a bond between two like atoms of a non-metal or metalloid to those atoms.", "Electrons between the atoms, as in an electride, count as an atom's unless the density has a maximum there.", "The remaining notes are on the crystal's structure and ground state.", "Tm is calculated as trivalent, with its 4f electrons held in the core, so their moment and levels are left out. Its PAW file is pslibrary's, regenerated with an added f projector that was set by agreement with VASP.", "r²SCAN puts the magnetic metals Cr, Fe and Co too low in energy beside many of their compounds, so one that has been made can seem unstable, most of all where that element is among its competing phases.", "r²SCAN can give a metal moments that are too large, or that the real one lacks, and can choose the wrong order."], "values": {"mean_charges_e": {"Tm": 1.72, "Fe": 0.05, "C": -1.44}, "charges_of_unlike_sites_e": {"Fe1": 0.08, "Fe2": -0.08, "Fe3": 0.08, "Fe4": 0.08}, "mean_basin_volumes_Å3": {"Tm": 14.4, "Fe": 12.4, "C": 10.6}}, "structure": {"cell": {"a": 8.657, "c": 12.53}, "sites": [["Tm", "6c", 0, 0, 0.3404], ["Fe", "6c", 0, 0, 0.0967], ["Fe", "9d", 0.5, 0, 0.5], ["Fe", "18f", 0.2832, 0, 0], ["Fe", "18h", 0.1634, 0.8366, 0.1798], ["C", "9e", 0.5, 0, 0]], "relaxed_in": "r²SCAN", "starting_structure": "a calculated one from the Materials Project"}, "ground_state": {"method": "r²SCAN", "program": "our DFT code", "energy_above_hull_meV_per_atom": 50, "magnetic_order_without_4f_moments": "ferromagnetic"}, "run_times": {"this_property": ["Our DFT code, r²SCAN single point with Bader charges (22 atoms, 400 k-points, spin-polarised): 86 s on 16 vCPUs (AMD EPYC)."]}}